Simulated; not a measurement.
{"formula": "Na2YNpO6", "space_group": "P2_1/c", "property": "Mössbauer parameters", "of": {"nucleus": "237Np"}, "method": {"name": "r²SCAN", "program": "dft", "known_error": "In our tests its isomer shifts missed 6 measured ones by 6 mm/s on average, of a range of 92."}, "notes": ["The parameters are for atoms at rest. They are calculated with harder PAW data than usual. Velocities are for the γ ray of 59.54 keV. The coupling is eQVzz, for the ground level's tabulated quadrupole moment Q of +3886 mb (Stone, IAEA, INDC(NDS)-0833, 2021).", "The isomer shift is against NpAl₂, from the density at the nucleus by a straight line that is fitted to the measured shifts of 6 sites. So few sites, of which only one is in a metal, make the known error itself unsure. The one of Np(VI) was missed by 16 mm/s when it was left out of the fit. We haven't compared this nucleus's calculated couplings with measured ones.", "Spin–orbit coupling is left out, which can move the gradients at and beside Np. In our tests it moved some heavy elements' by next to nothing, and Bi's in Bi₂Se₃ by over half.", "The remaining notes are on the crystal's structure and ground state.", "Where empty 5f levels set the gap, that in r²SCAN can be far narrower than a hybrid functional's, and we haven't tested it against measurement.", "With spin–orbit coupling a gap in r²SCAN is usually too narrow, so it needn't be nearer the real one than the gap without."], "values": {"sites": {"Np": {"isomer_shift_mm_per_s": -84, "quadrupole_coupling_mm_per_s": 17.59, "Vzz_1e21_V_per_m2": 8.99, "asymmetry": 0.39, "Vzz_axis": "at 48° to its shortest bond (to O)"}}}, "structure": {"cell": {"a": 5.691, "b": 5.854, "c": 9.959, "beta": 124.85}, "sites": [["Na", "4e", 0.2392, 0.0418, 0.7481], ["Y", "2a", 0, 0, 0], ["Np", "2d", 0.5, 0, 0.5], ["O", "4e", 0.1619, 0.1852, 0.4497], ["O", "4e", 0.2625, 0.7148, 0.443], ["O", "4e", 0.3667, 0.0397, 0.2651]], "relaxed_in": "r²SCAN", "starting_structure": "a calculated one from the Alexandria database"}, "ground_state": {"method": "r²SCAN", "program": "dft", "energy_above_hull_meV_per_atom": 42, "magnetic_order": "none"}, "run_times": {"this_property": ["r²SCAN single point with electric field gradients (20 atoms, 150 k-points, 800 eV cutoff): 57 s on 16 vCPUs (Intel Xeon)."]}}